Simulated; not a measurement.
{"title": "A matched pair for the selective deposition of HfO₂: HfCp(NMe₂)₃, with SiMe₃(NMe₂) as the inhibitor, on Ru(0001) and on HfO₂", "precursor": "HfCp(NMe₂)₃ [(cyclopentadienyl)tris(dimethylamido)hafnium]", "inhibitor": "SiMe₃(NMe₂) [(dimethylamino)trimethylsilane]", "co-reactant": "H₂O [water]", "series": ["Selective deposition: each precursor, after SiMe₃(NMe₂) [(dimethylamino)trimethylsilane], on two surfaces. The first is bare Ru(0001), and the second is amorphous HfO₂ with 6.7 OH per nm²", "Selective deposition: HfCp(NMe₂)₃ [(cyclopentadienyl)tris(dimethylamido)hafnium], after each inhibitor, on two surfaces. The first is bare Ru(0001), and the second is amorphous HfO₂ with 6.7 OH per nm²"], "method": "Plane-wave PAW DFT, on periodic slabs. Learned potentials quenched any glass and proposed the poses and paths, and r²SCAN+rVV10 refined the lowest, so it gives the structures, bond lengths and charges. The other functionals' energies are single points on those structures, with hybrids only where the slab has a gap. A lower pose or path may exist, and only a few sorts of first reaction were searched. On a layer those were up to three sorts at what is left of the surface, and one attack on the inhibitor.", "known_errors": "Such calculations failed our test of whether they predict a measured selectivity. A kinetic rule, which we fixed beforehand, turned their energies into a call of growth on one surface, on the other, or with no selectivity. It was right for 22 of 50 published cases (44%), where always saying “no selectivity” is right for 25. Of the 25 selective cases it got 6 and had 3 backwards, and it called 9 of the other 25 selective. Where all the functionals agreed it was right for 19 of 38. On 24 further cases it got 11, as does that same guess. This tests the slabs, the energies and that rule together, and says nothing of any one energy's accuracy. The simpler comparisons of rates that are given here weren't tested themselves, and neither they nor the methods' agreement should be read as a forecast of whether or where a film grows. Each surface is one small, ideal patch, which is taken to stay as it is. A rate is that of the most reactive site that was found, however scarce, so a face with few such sites can seem as reactive as one with many. Steps, grain boundaries, dirt, later reactions, the precursor's decomposition in the gas and the growth of nuclei are left out, so a ratio of first steps' rates isn't a film's selectivity. This method's transition states missed our check against measurements: r²SCAN+rVV10 put 18 of 19, mostly of small molecules on silicon and metals, lower against the gas than experiments do, and was off by 0.38 eV on average (76% of their mean size, or 3.7 decades in a rate at 250 °C), and rev-vdW-DF2 by 0.30 eV (59%). A second check judged r²SCAN+rVV10's mean errors by pass marks that we fixed beforehand. Its measurements are mostly of small molecules, and its desorptions mostly of weakly bound ones, near 200 K. The 55 free-energy barriers to desorption from metals were 22% off, mostly too high, which passes, but is no better than guessing one value for all (rev-vdW-DF2 was 30% off, mostly too low, and misses). Without Au and Ag r²SCAN+rVV10's error is 32%, which would miss. The 31 on bare oxides and graphite were 18% off, which passes (rev-vdW-DF2 was 29% off, and misses). The 20 prefactors of desorption were 1.5 decades off, mostly too high, which only just passes, but is no better than guessing one value for all. The 16 free-energy barriers to a first reaction on metals were 26% off, mostly too low, which misses (rev-vdW-DF2 was 26% off, mostly too low, and misses). The 14 free-energy barriers to a layer's decomposition on metals were 51% off, mostly too high, which misses, and is no better than guessing one value for all (rev-vdW-DF2 was 50% off, and misses). The worst was four times too high, in a perfect layer that left its fragments no free site, and 3 more layers gave no value. The 10 chances that a precursor reacts at a collision were 4.2 decades off, too high in 8, which misses, and is no better than guessing one value for all (rev-vdW-DF2 was 4.0 decades off, too high in 8, and misses). About half of those references are our estimates from the dose that saturates a face, whereas the calculation is for its best site. The 12 chances that H₂ or CH₄ reacts at a collision with a metal were 1.6 decades off, too high in 12, which passes (rev-vdW-DF2 was 1.0 decades off, too high in 10, and passes). The 43 full layers' densities were 27% off, which misses. On metals the outcome was right for 42 of 43 molecules that react on heating, and 18 of 27 that leave whole, which misses. Another 5 of its slowest cases hadn't ended. No rate was checked for a precursor of Mo, Ru or Hf, on a native oxide, or for any precursor on a layer.", "definitions": "Energies are electronic ones, in eV, with no zero-point term. A binding energy, a top and a reaction energy count from the surface and the molecule apart, and are negative where they lie lower. A reaction's top is its highest saddle, or what stands in for one, and its products may lie higher still. Its barrier is that top above the whole molecule's bound state, as it's given. No barrier was searched between that state and the gas or a path's start, so the desorption barrier is taken as the binding's size. A reaction's values are those of the site where its path was followed, and its product may lie lower at another. A table of the fastest reaction's rates takes each method's own fastest at each temperature. But on a layer each reaction's way in from the gas was followed too, and gives the top where it's the harder step. A layer's loss counts from the intact layer, with any co-reactant apart. It's that of one of the better-held molecules, so a weaker one may go sooner, and the last ones later. A method that has no value for it is given r²SCAN+rVV10's in the fates. Those and the uptakes are a freshly dosed layer's, before any co-reactant. A star marks what is bound to the surface, and ·H a molecule or ligand that has taken up a hydrogen.", "rates": {"about": "Rates are by transition-state theory, from each named method's energies on r²SCAN+rVV10's structures, with a value for each temperature. The spread is the range of the methods' logarithms. rev-vdW-DF2 and optB88-vdW are close kin, so their agreement shows little. Gases are ideal, with their translation, rigid rotation, symmetry number and spin. Calculated vibrations are r²SCAN+rVV10's harmonic ones, of the whole molecule and of the surface's light atoms that it engages. A small imaginary one counts as real, and any under 50 cm⁻¹ is raised to that. Estimated vibrations come from a rule of ours, which turns a gas's rigid motions into soft vibrations and is fitted to calculated ones, so their prefactors are only typical ones. On 919 calculated states, most of them outside that fit, it misses the free energy's thermal part by 12% on average (about 13-fold in a rate at 280 °C), and by far more with bulky ligands, so it's shifted to match a like calculated state where there is one. For a bulky precursor that is bonded or reacting on an insulator's layer, that shift instead comes from fits of ours to how tightly its structure is held, made on about 4,000 calculated states. With each face left out in turn, they miss those states' thermal part by 5% on average (about threefold in a rate at 250 °C). They're less sure in the most crowded states, and at a top that is no saddle. On a conductor's layer the same fits are used, and are less sure, since they were made on insulators. They're corrected there by half of their mean miss on the clean face, for that precursor or else for others. Every site is taken to cover 0.2 nm², to match the calculated one, to ignore its neighbours and to trap each molecule that strikes it while it's empty. Desorption follows from that by detailed balance. “At once” marks a constant over kT/h, about 10¹³ s⁻¹, where this theory fails and no spread is given. A reaction's rate is how fast an unreacted site is converted for good, if that were its only reaction. A product can fall back until its by-product leaves, or until a further step uses it up, which is assumed to take a second. Only the time that a site spends unreacted is counted, so a rate can exceed that step's. A layer's group that leaves as a molecule counts as lost only once it's in the gas. An H atom that splits off an arriving molecule on a metal is assumed not to return. The rate includes the wait for a molecule, so it can't exceed the collisions, and methods that all reach that limit may still differ on the barrier. Tunnelling, other conformers and a weakly bound molecule's free gliding are left out, so the spread isn't the whole error. These are single steps on an ideal face, and not rates of growth.", "celsius": [150, 250, 350], "pressures_Pa": {"precursor": 10, "inhibitor": 100, "co-reactant": 100}}, "surfaces": {"Ru(0001)": {"is": "bare Ru(0001)", "work_function_eV": {"r²SCAN+rVV10": 5.15}}, "HfO₂": {"is": "amorphous HfO₂ with 6.7 OH per nm²", "note": "This is one patch of 1.2 nm² of one glass, whose sites differ from each other and from other patches'.", "slab's_band_edges_from_the_vacuum_eV": {"r²SCAN+rVV10": {"highest_filled": -5.69, "lowest_empty": -1.4}, "HSE06-D3(BJ)": {"highest_filled": -6.39, "lowest_empty": -1.07}}}}, "precursor_on_the_clean_surfaces": {"HfO₂": {"cell": "1.19 nm², 105 atoms before the gas, 1×1 k-points and 540 eV", "doubts": ["Some of these results are doubtful; see the notes after them."], "whole_molecule": {"held_by": "1 bond between its Hf and the face's O, 1 bond between its N and the face's Hf and 1 hydrogen bond between its N and the face's H", "shortest_distances_Å": {"its Hf to the face's O": 2.12, "its N to the face's Hf": 2.43, "its N to the face's H": 1.7}, "its_most_stretched_bond": "Hf–N, by 14%", "bader_charge_of_the_bound_molecule_e": 0.07, "binding_energy_eV": {"r²SCAN+rVV10": -1.75, "rev-vdW-DF2": -1.42, "optB88-vdW": -1.76, "HSE06-D3(BJ)": -1.78, "ωB97M-V": -1.88, "spread": "0.46 eV (26%)"}, "vibrations": "calculated"}, "fastest_reaction_by_r²SCAN+rVV10_at_250_C": {"equation": "O–H* + HfCp(NMe₂)₃ → O–Hf(C₅H₅)(NMe₂)₂* + HNMe₂", "doubts": ["Some of these results are doubtful; see the notes after them."], "sort": "exchange of its NMe₂ with the face's O–H", "lengths_at_its_top_Å": {"O–H, parting": 1.12, "H–N, forming": 1.45, "Hf–O, forming": 2.11}, "reaction_energy_with_the_by_product_in_the_gas_eV": {"r²SCAN+rVV10": -1.68, "rev-vdW-DF2": -1.4, "optB88-vdW": -1.63, "HSE06-D3(BJ)": -1.87, "ωB97M-V": -1.83, "spread": "0.47 eV (28%)"}, "the_same_with_the_product_settled_to_a_lower_form_which_the_rates_do_not_use_eV": {"r²SCAN+rVV10": -1.89, "rev-vdW-DF2": -1.62, "optB88-vdW": -1.85, "HSE06-D3(BJ)": -2.09, "ωB97M-V": -2.02, "spread": "0.47 eV (25%)"}, "desorption_barrier_of_the_by_product_eV": {"r²SCAN+rVV10": 0.79, "rev-vdW-DF2": 0.63, "optB88-vdW": 0.79, "HSE06-D3(BJ)": 0.6, "ωB97M-V": 0.87, "spread": "0.27 eV (34%)"}, "vibrations": "calculated", "log10_prefactor_per_second_at_250_C": 12.5, "notes_on_the_results": {"doubts": ["Another proposed path, which might be lower, came to nothing in DFT."]}}, "other_reactions": [{"equation": "HfCp(NMe₂)₃ → Hf(C₅H₅)(NMe₂)₂* + NMe₂*", "doubts": ["Some of these results are doubtful; see the notes after them."], "notes_on_the_results": {"doubts": ["No barrier was found.", "At 250 °C its product mostly falls back.", "Its path starts from a shallow minimum 1.08 eV above the bound molecule in r²SCAN+rVV10, so a molecule that has settled needs at least that much.", "On its path the molecule comes near its periodic image, so the values include that contact.", "Its reaction energy is that of a lower form of the product, to which no way was calculated."]}}, {"equation": "O–H* + HfCp(NMe₂)₃ → O–Hf(NMe₂)₃* + CpH", "doubts": ["Some of these results are doubtful; see the notes after them."], "r²SCAN+rVV10": {"reaction_energy_with_the_by_product_in_the_gas_eV": -0.36, "the_same_with_the_product_settled_to_a_lower_form_which_the_rates_do_not_use_eV": -1.19}, "notes_on_the_results": {"doubts": ["On its path the molecule comes near its periodic image, so the values include that contact."]}}], "notes_on_the_results": {"doubts": ["The face has rearranged under the bound molecule, in that 1 of its Hf–O bonds parted. The binding includes that, and no barrier to it was searched for."]}}}, "inhibitor_on_the_clean_surfaces": {"Ru(0001)": {"cell": "1.01 nm², 64 atoms before the gas, 3×3 k-points and 510 eV", "whole_molecule": {"held_by": "1 bond between its N and the face's Ru", "shortest_distances_Å": {"its N to the face's Ru": 2.35}, "its_most_stretched_bond": "Si–N, by 5%", "bader_charge_of_the_bound_molecule_e": 0.03, "binding_energy_eV": {"r²SCAN+rVV10": -1.45, "rev-vdW-DF2": -1.1, "optB88-vdW": -1.15, "spread": "0.35 eV (24%)"}, "vibrations": "calculated", "desorption": {"log10_prefactor_per_second_at_250_C": 18.7, "log10_rate_constant_per_second": {"r²SCAN+rVV10": [1.7, 5.0, 7.2], "rev-vdW-DF2": [5.9, 8.4, 10.0], "optB88-vdW": [5.3, 7.9, 9.6], "spread": [4.2, 3.4, 2.8]}}}, "fastest_reaction_by_r²SCAN+rVV10_at_250_C": {"equation": "SiMe₃(NMe₂) → C₅H₁₄NSi* + H*, by C–H scission", "doubts": ["Some of these results are doubtful; see the notes after them."], "sort": "scission of one of its C–H bonds", "lengths_at_its_top_Å": {"C–H, parting": 1.45}, "bader_charge_of_the_gas's_atoms_at_its_end_e": -0.6, "barrier_eV": {"r²SCAN+rVV10": 0.3, "rev-vdW-DF2": 0.34, "optB88-vdW": 0.47, "spread": "0.17 eV (57%)"}, "top_eV": {"r²SCAN+rVV10": -1.16, "rev-vdW-DF2": -0.77, "optB88-vdW": -0.69, "spread": "0.47 eV (41%)"}, "reaction_energy_eV": {"r²SCAN+rVV10": -2.25, "rev-vdW-DF2": -1.81, "optB88-vdW": -1.68, "spread": "0.57 eV (25%)"}, "vibrations": "calculated", "log10_prefactor_per_second_at_250_C": 12.0, "notes_on_the_results": {"doubts": ["Its reaction energy is that of a lower form of the product, to which no way was calculated."]}}, "log10_rate_of_the_fastest_reaction_per_site_per_second": {"r²SCAN+rVV10": [5.4, 5.3, 5.3], "rev-vdW-DF2": [5.4, 5.3, 5.1], "optB88-vdW": [5.4, 5.2, 4.7], "spread": [0.0, 0.1, 0.6]}, "other_reactions": [{"equation": "SiMe₃(NMe₂) → SiMe₃* + NMe₂*", "doubts": ["Some of these results are doubtful; see the notes after them."], "r²SCAN+rVV10": {"reaction_energy_eV": -2.14}, "notes_on_the_results": {"doubts": ["No path was found.", "On its path the molecule comes near its periodic image, so the values include that contact.", "Its reaction energy is that of a lower form of the product, to which no way was calculated."]}}]}, "HfO₂": {"cell": "1.19 nm², 105 atoms before the gas, 1×1 k-points and 540 eV", "whole_molecule": {"held_by": "1 bond between its N and the face's Hf", "shortest_distances_Å": {"its N to the face's Hf": 2.73}, "its_most_stretched_bond": "Si–N, by 4%", "bader_charge_of_the_bound_molecule_e": 0.02, "binding_energy_eV": {"r²SCAN+rVV10": -1.17, "rev-vdW-DF2": -0.89, "optB88-vdW": -1.18, "HSE06-D3(BJ)": -1.27, "ωB97M-V": -1.31, "spread": "0.42 eV (36%)"}, "vibrations": "calculated", "desorption": {"log10_prefactor_per_second_at_250_C": 19.3, "log10_rate_constant_per_second": {"r²SCAN+rVV10": [6.9, 9.3, 10.9], "rev-vdW-DF2": [10.4, 12.1, "at once"], "optB88-vdW": [6.9, 9.3, 10.9], "HSE06-D3(BJ)": [5.8, 8.4, 10.1], "ωB97M-V": [5.3, 8.0, 9.8], "spread": [5.1, 4.1, null]}}}, "fastest_reaction_by_r²SCAN+rVV10_at_250_C": {"equation": "O–H* + SiMe₃(NMe₂) → O–SiMe₃* + HNMe₂", "sort": "exchange of its NMe₂ with the face's O–H", "lengths_at_its_top_Å": {"O–H, parting": 1.67, "H–N, forming": 1.04, "Si–O, forming": 1.85}, "barrier_eV": {"r²SCAN+rVV10": 0.76, "rev-vdW-DF2": 0.59, "optB88-vdW": 0.73, "HSE06-D3(BJ)": 0.84, "ωB97M-V": 0.98, "spread": "0.39 eV (51%)"}, "top_eV": {"r²SCAN+rVV10": -0.41, "rev-vdW-DF2": -0.29, "optB88-vdW": -0.45, "HSE06-D3(BJ)": -0.43, "ωB97M-V": -0.33, "spread": "0.16 eV (39%)"}, "reaction_energy_with_the_by_product_in_the_gas_eV": {"r²SCAN+rVV10": -0.96, "rev-vdW-DF2": -0.85, "optB88-vdW": -0.94, "HSE06-D3(BJ)": -1.02, "ωB97M-V": -0.95, "spread": "0.17 eV (18%)"}, "desorption_barrier_of_the_by_product_eV": {"r²SCAN+rVV10": 0.95, "rev-vdW-DF2": 0.84, "optB88-vdW": 1.01, "HSE06-D3(BJ)": 0.97, "ωB97M-V": 0.93, "spread": "0.17 eV (18%)"}, "vibrations": "calculated", "log10_prefactor_per_second_at_250_C": 11.8}, "log10_rate_of_the_fastest_reaction_per_site_per_second": {"r²SCAN+rVV10": [1.0, 0.4, -0.1], "rev-vdW-DF2": [-0.4, -0.8, -1.0], "optB88-vdW": [1.5, 0.7, 0.2], "HSE06-D3(BJ)": [1.0, 0.5, 0.0], "ωB97M-V": [-0.3, -0.4, -0.8], "spread": [1.9, 1.5, 1.2]}, "other_reactions": [{"equation": "SiMe₃(NMe₂) → SiMe₃* + NMe₂*, with further changes of bonds", "doubts": ["Some of these results are doubtful; see the notes after them."], "r²SCAN+rVV10": {"reaction_energy_eV": -1.41}, "notes_on_the_results": {"doubts": ["Bonds other than its own changed too, and the energies include that.", "Its reaction energy is that of a lower form of the product, to which no way was calculated."]}}]}}, "inhibitor_layers": {"Ru(0001)": {"form": "a layer of SiC₅H₁₄N from SiMe₃(NMe₂), held by C–Ru and N–Ru bonds (SiMe₃(NMe₂) → SiC₅H₁₄N* + ½ H₂)", "molecules_in_the_cell": 3, "molecules_per_nm2": 1.9, "height_Å": 5.4, "bonds_to_the_face": {"C–Ru": {"for_each_molecule": 3.0, "mean_Å": 2.33}, "N–Ru": {"for_each_molecule": 1.0, "mean_Å": 2.34}}, "share_of_the_face_hidden_from_above": 0.8, "widest_opening_from_above_Å": 1.8, "widest_opening_with_one_missing_Å": 7.6, "energy_of_adding_the_first_eV": {"r²SCAN+rVV10": -1.65, "rev-vdW-DF2": -1.35, "optB88-vdW": -1.29, "spread": "0.36 eV (22%)"}, "loss_by_heat": {"equation": "C₅H₁₄NSi* → CH₂* + C₄H₁₂NSi*", "doubts": ["Only the scission of one of each molecule's Si–C bonds was searched. Its other bonds may part far sooner.", "Some of these results are doubtful; see the notes after them."], "top_eV": {"r²SCAN+rVV10": 0.25, "rev-vdW-DF2": 0.23, "optB88-vdW": 0.3, "spread": "0.07 eV (28%)"}, "reaction_energy_eV": {"r²SCAN+rVV10": -0.73, "rev-vdW-DF2": -0.68, "optB88-vdW": -0.59, "spread": "0.14 eV (19%)"}, "vibrations": "calculated and estimated", "log10_rate_of_crossing_its_top_per_molecule_per_second": {"r²SCAN+rVV10": [10.1, 10.6, 11.0], "rev-vdW-DF2": [10.3, 10.8, 11.1], "optB88-vdW": [9.4, 10.1, 10.5], "spread": [0.9, 0.7, 0.6]}, "notes_on_the_results": {"doubts": ["By r²SCAN+rVV10 at 250 °C its product mostly falls back, so its rate of crossing is an upper limit on its decomposing by this path.", "Another proposed path, which might be lower, came to nothing in DFT.", "In C₅H₁₄NSi* → CH₂* + C₄H₁₂NSi* nothing was followed to the gas. Its products were reached by no joined path, and may still lie far above their lowest places. So the molecule may decompose nearly as fast as it crosses that top.", "Its reaction energy is that of a lower form of the product, to which no way was calculated."]}}, "loss_by_H₂O": {"equation": "C₅H₁₄NSi* + H₂O → SiMe₃(NMe₂) + OH*", "doubts": ["Some of these results are doubtful; see the notes after them."], "top_eV": {"r²SCAN+rVV10": 0.43, "rev-vdW-DF2": 0.57, "optB88-vdW": 0.48, "spread": "0.14 eV (33%)"}, "reaction_energy_with_the_by_product_in_the_gas_eV": {"r²SCAN+rVV10": 0.86, "rev-vdW-DF2": 0.68, "optB88-vdW": 0.64, "spread": "0.22 eV (26%)"}, "the_same_with_the_product_settled_to_a_lower_form_which_the_rates_do_not_use_eV": {"r²SCAN+rVV10": 0.73, "rev-vdW-DF2": 0.61, "optB88-vdW": 0.6, "spread": "0.13 eV (18%)"}, "vibrations": "calculated", "log10_rate_per_molecule_per_second": {"r²SCAN+rVV10": [-1.7, -0.8, -0.2], "rev-vdW-DF2": [-3.2, -2.1, -1.3], "optB88-vdW": [-2.2, -1.3, -0.6], "spread": [1.5, 1.3, 1.1]}, "notes_on_the_results": {"doubts": ["The layer is crowded, in that its weakest molecule gains 0.4 eV less than a lone one in r²SCAN+rVV10. Any one molecule's loss can relieve that, so a fast loss may only thin the layer."]}}}, "HfO₂": {"height_Å": 3.5, "bonds_to_the_face": {"Si–O": {"for_each_molecule": 1.0, "mean_Å": 1.66}}, "share_of_the_face_hidden_from_above": 0.76, "widest_opening_from_above_Å": 3.5, "widest_opening_with_one_missing_Å": 5.1, "face's_protons_left_in_the_cell": {"O–H": 5}, "energy_of_adding_the_first_eV": {"r²SCAN+rVV10": -1.02, "rev-vdW-DF2": -0.89, "optB88-vdW": -1.01, "HSE06-D3(BJ)": -1.08, "ωB97M-V": -1.03, "spread": "0.19 eV (19%)"}, "loss_by_heat": {"equation": "C₃H₉OSi* + H* → C₃H₁₀OSi", "top_eV": {"r²SCAN+rVV10": 0.8, "rev-vdW-DF2": 0.73, "optB88-vdW": 0.74, "HSE06-D3(BJ)": 0.8, "ωB97M-V": 0.88, "spread": "0.15 eV (19%)"}, "note": "In r²SCAN+rVV10 its top is crossed far faster than this, and the rate is set by the escape of what leaves.", "reaction_energy_with_the_by_product_adsorbed_eV": {"r²SCAN+rVV10": 0.79, "rev-vdW-DF2": 0.72, "optB88-vdW": 0.72, "HSE06-D3(BJ)": 0.78, "ωB97M-V": 0.82, "spread": "0.10 eV (13%)"}, "reaction_energy_with_the_by_product_in_the_gas_eV": {"r²SCAN+rVV10": 2.28, "rev-vdW-DF2": 2.02, "optB88-vdW": 2.25, "HSE06-D3(BJ)": 2.31, "ωB97M-V": 2.36, "spread": "0.34 eV (15%)"}, "vibrations": "calculated", "log10_rate_per_molecule_per_second": {"r²SCAN+rVV10": [-7.8, -2.8, 0.5], "rev-vdW-DF2": [-4.7, -0.3, 2.6], "optB88-vdW": [-7.4, 0.8], "HSE06-D3(BJ)": [-8.2, -3.1, 0.3], "ωB97M-V": [-8.7, -3.6, -0.1]}}, "loss_by_H₂O": {"equation": "C₃H₉OSi* + H₂O → C₃H₁₀OSi + OH*", "top_eV": {"r²SCAN+rVV10": 0.07, "rev-vdW-DF2": 0.14, "optB88-vdW": 0.12, "HSE06-D3(BJ)": 0.21, "ωB97M-V": 0.15, "spread": "0.14 eV"}, "reaction_energy_with_the_by_product_in_the_gas_eV": {"r²SCAN+rVV10": 0.47, "rev-vdW-DF2": 0.45, "optB88-vdW": 0.6, "HSE06-D3(BJ)": 0.62, "ωB97M-V": 0.55, "spread": "0.17 eV (36%)"}, "vibrations": "calculated", "log10_rate_per_molecule_per_second": {"r²SCAN+rVV10": [0.6, 1.0, 1.1], "rev-vdW-DF2": [0.1, 0.3, 0.5], "optB88-vdW": [0.1, 0.5, 0.7], "HSE06-D3(BJ)": [-0.7, -0.3, 0.0], "ωB97M-V": [-0.4, 0.3, 0.5], "spread": [1.3, 1.3, 1.1]}}}}, "precursor_on_a_full_layer": {"Ru(0001)": {"note": "These take the layer as given, though r²SCAN+rVV10 doesn't show it to stay at 150 or 250 or 350 °C.", "cell": "1.57 nm², with 163 atoms in the slab and its layer, 2×2 k-points and a cutoff of 510 eV", "whole_molecule": {"held_by": "no bond or hydrogen bond, going by distances", "shortest_distances_Å": {"its Hf to an inhibitor's H": 3.34}, "height_of_its_Hf_above_the_undisturbed_layer's_highest_heavy_atom_Å": 2.5, "bader_charge_of_the_bound_molecule_e": 0.0, "binding_energy_eV": {"r²SCAN+rVV10": -0.78, "rev-vdW-DF2": -0.65, "optB88-vdW": -0.93, "spread": "0.28 eV (36%)"}, "vibrations": "estimated", "desorption": {"log10_prefactor_per_second_at_250_C": 19.1, "log10_rate_constant_per_second": {"r²SCAN+rVV10": [11.1, 12.7, "at once"], "rev-vdW-DF2": [12.7, "at once", "at once"], "optB88-vdW": [9.4, 11.3, 12.5], "spread": [3.3, null, null]}}}, "fastest_reaction_by_r²SCAN+rVV10_at_250_C": {"equation": "HfCp(NMe₂)₃ → C₁₁H₂₂HfN₃* + H*, by C–H scission", "doubts": ["Some of these results are doubtful; see the notes after them."], "sort": "scission of one of its C–H bonds", "lengths_at_its_top_Å": {"C–H, parting": 1.59}, "barrier_eV": {"r²SCAN+rVV10": 1.17, "rev-vdW-DF2": 1.3, "optB88-vdW": 1.25, "spread": "0.13 eV (11%)"}, "reaction_energy_eV": {"r²SCAN+rVV10": -0.84, "rev-vdW-DF2": -0.45, "optB88-vdW": -0.71, "spread": "0.39 eV (46%)"}, "vibrations": "estimated", "log10_prefactor_per_second_at_250_C": 11.4, "notes_on_the_results": {"doubts": ["By r²SCAN+rVV10 at 250 °C its H could return within a second, so its rate holds only if that H is carried off.", "Its saddle wasn't followed down to the reactants and the products.", "The search moved inhibitors by up to 3.4 Å across the face, and the energies include that. No barrier to those moves was calculated, so the layer may block more than this shows."]}}, "log10_rate_of_the_fastest_reaction_per_site_per_second": {"r²SCAN+rVV10": [-7.0, -6.4, -6.0], "rev-vdW-DF2": [-10.1, -8.9, -8.1], "optB88-vdW": [-6.2, -5.8, -5.4], "spread": [3.9, 3.1, 2.7]}}, "HfO₂": {"note": "These take the layer as given, though r²SCAN+rVV10 doesn't show it to stay at 350 °C.", "cell": "1.19 nm², with 141 atoms in the slab and its layer, 1×1 k-points and a cutoff of 540 eV", "not_searched": ["The clean face's reaction O–H* + HfCp(NMe₂)₃ → O–Hf(NMe₂)₃* + CpH wasn't searched here.", "The clean face's reaction HfCp(NMe₂)₃ → Hf(C₅H₅)(NMe₂)₂* + NMe₂* wasn't searched here."], "whole_molecule": {"held_by": "no bond or hydrogen bond, going by distances", "shortest_distances_Å": {"its H to an inhibitor's H": 2.05}, "height_of_its_Hf_above_the_undisturbed_layer's_highest_heavy_atom_Å": 0.9, "bader_charge_of_the_bound_molecule_e": 0.01, "binding_energy_eV": {"r²SCAN+rVV10": -0.86, "rev-vdW-DF2": -0.72, "optB88-vdW": -1.15, "HSE06-D3(BJ)": -0.96, "ωB97M-V": -1.02, "spread": "0.43 eV (50%)"}, "vibrations": "estimated", "desorption": {"log10_prefactor_per_second_at_250_C": 19.1, "log10_rate_constant_per_second": {"r²SCAN+rVV10": [10.2, 11.9, 13.1], "rev-vdW-DF2": [11.9, "at once", "at once"], "optB88-vdW": [6.8, 9.2, 10.7], "HSE06-D3(BJ)": [9.0, 11.0, 12.3], "ωB97M-V": [8.3, 10.4, 11.8], "spread": [5.1, null, null]}}}, "log10_rate_of_the_fastest_reaction_per_site_per_second": {"r²SCAN+rVV10": [-19.7, -17.0, -15.1], "rev-vdW-DF2": [-22.3, -19.1, -16.8], "optB88-vdW": [-16.2, -14.1, -12.7], "HSE06-D3(BJ)": [-19.7, -17.0, -15.0], "ωB97M-V": [-18.0, -15.5, -13.8], "spread": [6.1, 5.0, 4.1]}, "other_reactions": [{"doubts": ["Its top is a structure with a sum of its reacting bonds' lengths held where, in DFT's own scan along that, the force on its spring changed sign.", "Its way in between the inhibitors wasn't followed all the way from the gas, and may have a higher point.", "Some of these results are doubtful; see the notes after them."], "r²SCAN+rVV10": {"reaction_energy_with_the_by_product_in_the_gas_eV": -0.11}, "notes_on_the_results": {"doubts": ["Its top is a constrained structure, and no saddle.", "Other bonds changed too, or an inhibitor was pushed up, and the energies include that."]}}]}}, "precursor_on_a_layer_with_one_molecule_missing": {"Ru(0001)": {"note": "These take the layer as given, though r²SCAN+rVV10 doesn't show it to stay at 150 or 250 or 350 °C.", "cell": "1.57 nm², with 142 atoms in the slab and its layer, 2×2 k-points and a cutoff of 510 eV", "doubts": ["Some of these results are doubtful; see the notes after them."], "not_searched": ["No further reaction was searched, since in the learned potential the precursor reacts freely with the face itself."], "whole_molecule": {"held_by": "bonding of its Hf to the face's Ru and bonding of its N to the face's Ru", "shortest_distances_Å": {"its N to the face's Ru": 2.2, "its Hf to the face's Ru": 2.96}, "height_of_its_Hf_above_the_undisturbed_layer's_highest_heavy_atom_Å": -1.9, "bader_charge_of_the_bound_molecule_e": -0.02, "binding_energy_eV": {"r²SCAN+rVV10": -2.57, "rev-vdW-DF2": -1.92, "optB88-vdW": -2.01, "spread": "0.65 eV (25%)"}, "vibrations": "estimated", "desorption": {"log10_prefactor_per_second_at_250_C": 24.2, "log10_rate_constant_per_second": {"r²SCAN+rVV10": [-5.9, -0.1, 3.8], "rev-vdW-DF2": [1.8, 6.1, 9.0], "optB88-vdW": [0.8, 5.3, 8.3], "spread": [7.7, 6.2, 5.2]}}}, "fastest_reaction_by_r²SCAN+rVV10_at_250_C": {"equation": "HfCp(NMe₂)₃ → C₁₁H₂₂HfN₃* + H*, by C–H scission", "doubts": ["Some of these results are doubtful; see the notes after them."], "sort": "scission of one of its C–H bonds", "lengths_at_its_top_Å": {"C–H, parting": 1.5}, "barrier_eV": {"r²SCAN+rVV10": 0.4, "rev-vdW-DF2": 0.37, "optB88-vdW": 0.46, "spread": "0.09 eV (23%)"}, "reaction_energy_eV": {"r²SCAN+rVV10": -3.14, "rev-vdW-DF2": -2.42, "optB88-vdW": -2.38, "spread": "0.76 eV (24%)"}, "vibrations": "estimated", "log10_prefactor_per_second_at_250_C": 13.2, "notes_on_the_results": {"doubts": ["Its saddle wasn't followed down to the reactants and the products.", "The search moved inhibitors by up to 2.9 Å across the face, and the energies include that. No barrier to those moves was calculated, so the layer may block more than this shows."]}}, "notes_on_the_results": {"doubts": ["The search moved inhibitors by up to 2.9 Å across the face, and the energies include that. No barrier to those moves was calculated, so the layer may block more than this shows."]}}, "HfO₂": {"note": "These take the layer as given, though r²SCAN+rVV10 doesn't show it to stay at 350 °C.", "cell": "1.19 nm², with 129 atoms in the slab and its layer, 1×1 k-points and a cutoff of 540 eV", "not_searched": ["The clean face's reaction O–H* + HfCp(NMe₂)₃ → O–Hf(NMe₂)₃* + CpH wasn't searched here.", "The clean face's reaction HfCp(NMe₂)₃ → Hf(C₅H₅)(NMe₂)₂* + NMe₂* wasn't searched here."], "whole_molecule": {"held_by": "no bond or hydrogen bond, going by distances", "shortest_distances_Å": {"its Hf to an inhibitor's H": 3.14}, "height_of_its_Hf_above_the_undisturbed_layer's_highest_heavy_atom_Å": -0.4, "bader_charge_of_the_bound_molecule_e": 0.02, "binding_energy_eV": {"r²SCAN+rVV10": -1.13, "rev-vdW-DF2": -0.96, "optB88-vdW": -1.4, "HSE06-D3(BJ)": -1.32, "ωB97M-V": -1.29, "spread": "0.44 eV (39%)"}, "vibrations": "estimated", "desorption": {"log10_prefactor_per_second_at_250_C": 19.1, "log10_rate_constant_per_second": {"r²SCAN+rVV10": [6.9, 9.3, 10.8], "rev-vdW-DF2": [9.0, 10.9, 12.2], "optB88-vdW": [3.7, 6.7, 8.7], "HSE06-D3(BJ)": [4.8, 7.5, 9.4], "ωB97M-V": [5.1, 7.8, 9.6], "spread": [5.3, 4.2, 3.5]}}}, "fastest_reaction_by_r²SCAN+rVV10_at_250_C": {"equation": "O–H* + HfCp(NMe₂)₃ → O–Hf(C₅H₅)(NMe₂)₂* + HNMe₂", "doubts": ["Some of these results are doubtful; see the notes after them."], "sort": "exchange of its NMe₂ with the face's O–H", "lengths_at_its_top_Å": {"O–H, parting": 1.19, "H–N, forming": 1.34, "Hf–O, forming": 4.03}, "barrier_eV": {"r²SCAN+rVV10": 0.64, "rev-vdW-DF2": 0.69, "optB88-vdW": 0.68, "HSE06-D3(BJ)": 0.68, "ωB97M-V": 0.67, "spread": "0.05 eV (8%)"}, "vibrations": "calculated and estimated", "log10_prefactor_per_second_at_250_C": 10.3, "notes_on_the_results": {"doubts": ["Other bonds changed too, or an inhibitor was pushed up, and the energies include that."]}}, "other_reactions": [{"doubts": ["Its top is a structure with a sum of its reacting bonds' lengths held where, in DFT's own scan along that, the force on its spring changed sign.", "Some of these results are doubtful; see the notes after them."], "notes_on_the_results": {"doubts": ["Its top is a constrained structure, and no saddle.", "Other bonds changed too, or an inhibitor was pushed up, and the energies include that."]}}]}}, "comparison": {"about": "These are calculated steps on ideal slabs, and no forecast of whether or where a film grows, even where the methods agree. A rule that we built on such steps called 22 of 50 published cases of selective deposition rightly (44%), where always saying “no selectivity” gets 25. What follows comes from the same states as the rates above. The precursor's uptake is how often an empty site gains it for at least a second. Where the bound molecule stays that long, every collision is assumed to count, less any that a calculated saddle before that state turns back. Otherwise it's the collisions times the chance of its likeliest reaction that leaves its central atom there. It has a range where a product can fall back or carry that atom off, or where the whole molecule, if it ignored its neighbours, would fill most sites but leaves within a second, as the further step that uses that state up takes a second or no time. Where r²SCAN+rVV10 has a by-product leave within that second, its calculated exit is the further step, and gives no range. By our own criterion the inhibitor stays where a lone molecule takes the layer's form within 100 s at 100 Pa, and then can't return to the gas within a second. A form that loses an H to a metal, or an acidic one to a bare metallic nitride's N or a metal's adsorbed O (whose hop to the metal is assumed), stays instead unless it's over 0.2 eV uphill in free energy, with that H adsorbed or gone as H₂ at 0.1 Pa, and always where we lack the H's energy. The layer is then taken to be complete, unless heat removes one of its molecules, or takes one over the top of a scission on a metal (other than a β hydrogen's), within a second, which may only thin it, and the precursor then has no rate. Nor has it where a form that wouldn't last crosses such a top, or loses one of two fragments other than H, sooner than it returns to the gas. Otherwise, where no form stays the surface is taken to be clean, though a few molecules may still break there, and where only another form does, whose layer wasn't calculated, the precursor has no rate. A layer is full by our own cut-off on what a further molecule gains, and a missing molecule's site is as it was before the inhibitor came. Further bonds, cross-links and reactions of a molecule's leftover ligands are left out, and only a few sorts of loss were searched. A form that has given off a by-product is assumed not to return, though on a hydroxylated oxide it might, by taking a neighbouring OH's proton.", "the_inhibitor's_fate": {"Ru(0001)": {"note": "These leave out a possible way of decomposing, which wasn't searched.", "r²SCAN+rVV10": ["thins or decomposes", "thins or decomposes", "thins or decomposes"], "rev-vdW-DF2": ["thins or decomposes", "thins or decomposes", "thins or decomposes"], "optB88-vdW": ["thins or decomposes", "thins or decomposes", "thins or decomposes"]}, "HfO₂": {"r²SCAN+rVV10": ["stays", "stays", "thins or decomposes"], "rev-vdW-DF2": ["stays", "stays", "thins or decomposes"], "optB88-vdW": ["stays", "stays", "thins or decomposes"], "HSE06-D3(BJ)": ["stays", "stays", "thins or decomposes"], "ωB97M-V": ["stays", "stays", "stays"]}}, "log10_of_the_precursor's_uptake_on_Ru(0001)_over_that_on_HfO₂": {"without the inhibitor": {"r²SCAN+rVV10": [0.0, 0.0, 0.0], "rev-vdW-DF2": [0.0, 0.0, 0.3], "optB88-vdW": [0.0, 0.0, 0.0], "spread": [0.0, 0.0, 0.3]}}, "at_250_C": {"the inhibitor": "By r²SCAN+rVV10, on Ru(0001) the inhibitor thins or decomposes, and on HfO₂ it stays. On Ru(0001) heat breaks up a better-held molecule of the layer in very roughly 10^-11 s (C₅H₁₄NSi* → CH₂* + C₄H₁₂NSi*, -0.7 eV), though its fragments may rejoin. What that leaves can differ from the calculated gap. On Ru(0001) H₂O removes a better-held molecule of the layer in about 10^1 s (C₅H₁₄NSi* + H₂O → SiMe₃(NMe₂) + OH*, +0.9 eV), which may only thin it, as it's crowded. What that leaves can differ from the calculated gap. On HfO₂ heat removes a better-held molecule of the layer in about 10^3 s (C₃H₉OSi* + H* → C₃H₁₀OSi, +2.3 eV). What that leaves can differ from the calculated gap. On HfO₂ H₂O removes a better-held molecule of the layer in about 10^-1 s (C₃H₉OSi* + H₂O → C₃H₁₀OSi + OH*, +0.5 eV). What that leaves can differ from the calculated gap. On HfO₂ one more molecule would still lower the free energy, by about 0.8 eV, so a real layer is probably denser, and may block better. The film's own surface is like HfO₂, so in this model further doses of the inhibitor would fare on the film as they do there.", "without the inhibitor": "By r²SCAN+rVV10, on Ru(0001) the precursor binds by 3.5 eV and stays, and is assumed to be taken up at every collision, which is an upper limit, as any barrier on its way in is left out. On HfO₂ the precursor is taken up by reacting (O–H* + HfCp(NMe₂)₃ → O–Hf(C₅H₅)(NMe₂)₂* + HNMe₂), at about 10^4 s⁻¹. Its calculated uptake is within tenfold on the two by all 3 methods. It's over 1 s⁻¹ on both by all 3 methods."}}, "run_times": {"about": "Measured hours of all the calculations that this pair draws on, most of which other records share. A card is a GPU.", "programs": ["dft", "dft", "PET-MAD-S 1.6.0", "simple-dftd3 1.7"], "r²SCAN+rVV10": {"core_hours": 1992.03, "card_hours": 0.13}, "rev-vdW-DF2": {"core_hours": 194.57}, "optB88-vdW": {"core_hours": 210.7}, "HSE06-D3(BJ)": {"core_hours": 12.25, "card_hours": 0.39}, "ωB97M-V": {"core_hours": 35.47, "card_hours": 0.88}, "searches, and other runs": {"core_hours": 834.99, "card_hours": 0.35}}}